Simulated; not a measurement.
{"formula": "CuTeSCl", "space_group": "P2_1/c", "property": "Bader charges", "method": {"name": "r²SCAN+rVV10, with Bader's analysis of the density", "program": "our DFT code", "known_error": "In our tests on over 100 crystals, our DFT code's and VASP's mean charges of an element differed by 0.01 e in the median, and by about 0.3 e at most, in perchlorates, where our DFT code's match a calculation with all the electrons."}, "notes": ["A Bader charge is not an oxidation state: in a salt it's usually smaller, and in an alloy it also counts how the atoms share the space.", "Our own script averages the atoms' charges, and gives any maximum of the density on a bond between two like atoms of a non-metal or metalloid to those atoms.", "The values leave out spin–orbit coupling.", "The remaining notes are on the crystal's structure and ground state.", "r²SCAN binds monovalent Cu in halides too weakly against divalent Cu and the metal, by 0.3 to 0.5 eV for each Cu atom in our tests against measurement. So it makes the real CuCl, CuBr and CuI unstable, and halides with less Cu too stable.", "r²SCAN+rVV10 puts Cu's and Ag's filled d levels too high, so such a compound's gap is typically 0.6 to 1.1 eV too narrow, and can close."], "structure": {"cell": {"a": 7.781, "b": 4.781, "c": 11.56, "beta": 117.13}, "sites": [["Cu", "4e", 0.1848, 0.1472, 0.2503], ["Te", "4e", 0.2828, -0.0131, 0.637], ["S", "4e", 0.4169, 0.6775, 0.8372], ["Cl", "4e", 0.0841, 0.1274, 0.884]], "relaxed_in": "r²SCAN+rVV10", "starting_structure": "a calculated one from the Alexandria database"}, "values": {"mean_charges_e": {"Cu": 0.53, "Te": 0.67, "S": -0.56, "Cl": -0.64}, "mean_basin_volumes_Å3": {"Cu": 14.4, "Te": 28.8, "S": 26.0, "Cl": 26.5}}, "ground_state": {"method": "r²SCAN+rVV10", "program": "our DFT code", "energy_above_hull_meV_per_atom": 7, "magnetic_order": "none"}, "run_times": {"this_property": ["Our DFT code, r²SCAN+rVV10 single point with Bader charges (16 atoms, 96 k-points): 13 s on 16 vCPUs (Intel Xeon)."]}}